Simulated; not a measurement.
{"formula": "MgGa2SnAs4", "space_group": "I-42m", "property": "point defect", "of": {"defect": "Ga vacancy"}, "method": {"name": "HSE06 supercell at one k-point, with the atoms held where r²SCAN+rVV10 left them after a search in PBEsol, and corrected for its size", "program": "VASP 6.6.1, with our DFT code for the band gap and the permittivities, our DFT code for the step to the valence-band top, and pydefect 0.10.1 for the correction", "known_error": "This sort of defect wasn't checked systematically, but donors' levels deeper than 0.1 eV were 0.3 eV from measured ones on average, and anion vacancies' 0.5 eV. Any check of this hybrid's levels against measurement, here or in the notes, used r²SCAN's step from the supercell's highest filled level to the valence-band top. None was repeated with the hybrid's own step, which is used here. That step is calculated in our DFT code, and is taken to be the same in VASP."}, "notes": ["Charges from +1 to −3 were calculated, in a supercell of 48 atoms whose images lie 10.9 Å apart. There, at one mean-value k-point, away from Γ, VASP relaxed 28 defect structures with PBEsol, and then, with r²SCAN+rVV10, the best at each charge that the defect held. A relaxation stops, often at its first step in the second functional, once it is predicted to gain under 4 meV more in the first or 8 meV in the second, and that gain is counted. One that runs out of steps may have up to 50 meV left. The size correction (after Kumagai and Oba) uses a static permittivity of 13.2 to 13.4 by axis.", "The remaining notes are on the crystal's structure and ground state.", "With spin–orbit coupling a gap in r²SCAN+rVV10 is usually too narrow, so it needn't be nearer the real one than the gap without."], "caution": "Some of these results are doubtful; see the notes after them.", "values": {"host_band_gap_eV": 1.17, "stable_charges": [1, -1, -3], "further_charges_may_be_stable": true, "transition_levels": [{"charges": "+1/-1", "above_valence_band_eV": 0.93, "below_conduction_band_eV": 0.24}, {"charges": "-1/-3", "above_valence_band_eV": 0.96, "below_conduction_band_eV": 0.2}]}, "structure": {"cell": {"a": 5.819, "c": 11.735}, "sites": [["Mg", "2a", 0, 0, 0], ["Ga", "4d", 0, 0.5, 0.25], ["Sn", "2b", 0, 0, 0.5], ["As", "8i", 0.2471, 0.2471, 0.1333]], "relaxed_in": "r²SCAN+rVV10", "starting_structure": "a calculated one from the Alexandria database"}, "ground_state": {"method": "r²SCAN+rVV10", "program": "our DFT code", "energy_above_hull_meV_per_atom": 24, "magnetic_order": "none"}, "notes_on_the_results": {"notes": ["VASP then ran HSE06 on five of the defect's structures and on the perfect cell, with the atoms held. Those are the states that were stable in r²SCAN or might become so, and the hybrid hasn't tested any other charge. The valence-band top is the perfect cell's highest level, moved by HSE06's own step from its k-point to the true top, and the gap of 1.2 eV is HSE06's by our DFT code. These values leave out spin–orbit coupling, which narrows the ground state's gap by 0.10 eV. The step from the perfect cell's highest filled level to the valence-band top is 0.43 eV, by two HSE06 runs in our DFT code on r²SCAN+rVV10's structures: the perfect supercell at its one k-point, and the crystal's own cell on a k-mesh. Having only one k-point shifts that level, usually downwards through the exact exchange, and counting the step from it cancels that error.", "A hybrid can put a charge's structures and spins in another order than r²SCAN+rVV10 does, and tends to favour bonds between anions. So any other one that r²SCAN+rVV10 had relaxed was to be repeated too, if by r²SCAN+rVV10's differences of energy it would come within 0.2 eV of being stable in HSE06, or within 0.8 eV where it has more such bonds than r²SCAN+rVV10's choice. None came so near.", "As the Fermi level rises through the gap, the defect's charge goes from +1 to −1, then −3. (+1/−1) lies 0.93 eV above the valence-band top and 0.24 eV below the conduction-band bottom. It takes more than one electron at once, but there the charge 0 lies 0.05 eV higher, so near that a negative U isn't shown. (−1/−3) lies 0.96 eV above the valence-band top and 0.20 eV below the conduction-band bottom. It takes more than one electron at once, but there the charge −2 lies 0.06 eV higher, so near that a negative U isn't shown.", "At a charge of −3, its 4 nearest As (at first 2.47 Å away) move about 0.25 Å inwards. At a charge of −1, one As atom nearby moves 2.3 Å, into the empty site, and then has 3 As at 2.52 Å. At a charge of +1, one As atom nearby moves 2.4 Å, into the empty site, and then has 3 As at 2.48 to 2.52 Å.", "At a charge of −1 or above, the vacancy's holes can bond the anions around it in many ways. So further starting structures brought those anions together, or moved one towards the empty site. The most promising new structures, if any, were also relaxed in r²SCAN+rVV10, and count where it finds them clearly lower. A still lower one isn't ruled out. That near the conduction-band bottom, and at so high a charge, (−1/−3) may not lie in the gap at all, given the error of the correction for the cell's size.", "At a charge of −1 and +1 it has in effect become As on Ga's site beside a vacancy of As. No barrier to that change was calculated, so a plain vacancy may persist, with other levels. Only the nearest neighbours are listed, so longer bonds may be left out.", "The study in r²SCAN has these doubts, which the hybrid hasn't tested. With the Fermi level at the conduction-band bottom, Mg on Ga's site and a distant vacancy of Mg together may cost less, so there this vacancy may turn into such a pair.", "The charge −1 is stable by only 0.03 eV, which is within this method's error, so it may not be stable at all.", "The remaining notes are on the crystal's structure and ground state.", "At its size, the gap in r²SCAN+rVV10 is typically 20 to 40% too narrow, by our tests, and can be under half the real one."]}, "run_times": {"this_property": ["Our DFT code, r²SCAN single point, 2 runs (8 atoms): 5 s (75 k-points) and 13 s (200 k-points) on 4 vCPUs (Intel Xeon).", "Our DFT code, r²SCAN single point with band energies, 3 runs (8 atoms): from 6 s (5×5×5 k-mesh, bands at 4 k-points) to 12 s (147 k-points, bands at 70 k-points) on 4 vCPUs, summing to 28 s.", "Our DFT code, HSE06 single point with band energies (8 atoms, 75 k-points, bands at 1 k-point): 58 s on 16 vCPUs (Intel Xeon).", "Our DFT code, r²SCAN DFPT Γ-point phonons, permittivity and Born charges with their ground state (8 atoms, 147 k-points, further k-points of its own for the field's response): 62 s on 16 vCPUs (AMD EPYC).", "pydefect, finite-size charge corrections, 33 runs: 2 to 3 s each on 4 vCPUs, summing to 77 s.", "Our DFT code, HSE06 single point of the perfect supercell for the step to the valence-band top (48 atoms, 1 k-point): 25 s on 16 vCPUs (Intel Xeon).", "Our DFT code, HSE06 single point with band edges for the step to the valence-band top (8 atoms, 125 k-points): 25 s on 16 vCPUs (Intel Xeon).", "Its runs, timed or not, include those on the perfect crystal, and the semilocal search for the defect's structures."]}}